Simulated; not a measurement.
{"property": "hyperfine couplings of a paramagnetic defect, as ESR and ENDOR would see them", "host": "zinc-blende GaAs", "formula": "GaAs", "defect": "O on a site of As next to a vacancy of Ga", "symbol": "O_As–v_Ga", "charge": -1, "spin_S": "1/2", "method": "Every coupling is calculated by DFT, and not measured, in the plane-wave PAW program VASP 6.6.1 (a patched build), with the tensors as in Szász, Hornos, Marsman and Gali (Phys. Rev. B 88, 075202). Each is under its method's name: the screened hybrid HSE06; DD-PBE0, an unscreened hybrid with a share of 1/ε∞ = 0.086 of exact exchange (with ε∞ from r²SCAN in our DFT code); the meta-GGA r²SCAN; or the GGA PBEsol. With less exact exchange a trapped carrier tends to spread further. The cell has 216 sites, on r²SCAN's lattice from our DFT code, with one mean-value k-point, a cutoff of 400 eV and the PAW files As_GW, Ga_GW and O. The starting structure and the spin came from an earlier search over sites, shapes and spins, in r²SCAN and HSE06 in our DFT code. That state was first relaxed more tightly in HSE06 in that program. HSE06 relaxed it at that spin, aiming at forces under 0.05 eV/Å. Each method was then made self-consistent at that one structure and spin, from HSE06's orbitals. To show the one k-point's error, which is probably smaller in the hybrids, PBEsol was also run on a 2×2×2 Monkhorst–Pack mesh. The contact term includes VASP's perturbative term for the core's polarisation at O, which VASP finds with a GGA's potential in every method. It leaves out the frozen core's polarisation at As and Ga. No quadrupole coupling is given for Ga, as the field gradient there depends too much on the PAW file or on spin–orbit coupling. The calculation is scalar-relativistic, with no spin–orbit coupling, and so has no g shift and no orbital term. It has no vibrations either. Nuclear spins, moments and abundances are from EasySpin's table, after Stone (IAEA INDC(NDS)-0658 and 0650).", "lab_check": "For nuclei other than transition-metal guests' own, the method passed its check against 73 measured couplings of 45 centres: HSE06's median error in a coupling's size was 7%, with 65 within 30%. DD-PBE0's was 7%, r²SCAN's 10% and PBEsol's 19%. HSE06's median error in 16 measured quadrupole couplings' sizes was 8%, and 58 of 71 centres had the point group of their source's model. Signs weren't checked, and many of the measured values were read from abstracts or from others' tables. Another 8 measured centres have no finished calculation.", "known_error": "In tests in HSE06 on a few centres, the largest coupling of the atom with the most spin changed by up to 7% in a cell twice as large (5 centres, in SiC, AlN, Si₃N₄ and HfO₂), by up to 3% with a higher cutoff and finer grids (9 centres), and by under 1% when relaxed further (10). In the first two of those tests, weaker couplings changed by up to 11% and 6%. All of those were at the Γ point. For five more centres in smaller cells of InGaZnO₄, In₂O₃ and ZnO, three of them at a mean-value point, the higher cutoff and finer grids changed none by over 4%. In narrower gaps the spin reaches further, and the errors are larger: for Se⁺ in Si, in PBEsol, 512 sites on a mesh changed the nearest Si's coupling by about 20%, and a weaker one by over a factor of two. Each PAW file was tested on a few small radicals or free ions, against all-electron X2C in PySCF in the same functional, with the coupling's operator by our own code. Each isotope below has VASP's error in a for the worst test with s-like spin, and for the worst with pure p or d spin, whose a comes from polarisation alone, where there was such a test. Those errors are percentages of the all-electron HSE06 value, and a positive one lies on the side away from zero. With p or d spin, much of r²SCAN's and PBEsol's difference from HSE06 in a is this error in the core's treatment, so b and the atoms' spins compare the functionals more fairly. The field gradients weren't tested in that way. Quadrupole couplings of B, Zn, Ga, Ge and In may be somewhat off. Searching 61 defects again, with three times the random moves, found a lower state at 7 of their 183 stable charges (4%).", "definitions": "Couplings are for H = S·A·I, with the state's whole spin S, and include the sign of the isotope's magnetic moment. The isotropic part a is the contact term. The axial part b is half of the dipolar principal value of largest size, so an axial tensor has a + 2b along its axis and a − b across it. At g = 2, 28.0 MHz splits a line by 1 mT. Vzz is the electric field gradient's principal value of largest size, and η is |Vxx − Vyy|/|Vzz|. In the methods other than HSE06, b and Vzz are from the principal values whose axes lie nearest to HSE06's. An atom's spin is the net spin, in electrons, of all the space that is nearer to it than to any other atom, so a vacancy's is shared among its neighbours. The parts by angular momentum are those within its PAW sphere, which misses much of a diffuse orbital and can take in some of a neighbour's. Places are in Å from the defect's middle. They and the axes are in the Cartesian frame of the primitive cell below. A small v is a vacancy.", "notes": ["In PBEsol on the mesh a level is partly filled, or a filled one lies above an empty one, so there the state isn't a gapped ground state at this spin.", "The energy changes little in HSE06 as the spin is shared otherwise among its atoms, so a real centre may share it otherwise, or show an average."], "structure_in_HSE06": {"in_words": "One O lies 0.59 Å from a 4-fold site of As, with 3 Ga at 2.00 Å. A 4-fold site of Ga is empty, 3.05 Å from the O.", "atoms_as_element_x_y_z_spin": ["O -0.88 -0.88 0.88 0.00", "Ga 0.60 -1.85 1.82 0.00", "Ga -1.85 0.60 1.82 0.00", "Ga -1.83 -1.83 -0.60 0.00", "As -0.33 2.17 -2.09 0.05", "As 2.17 -0.33 -2.09 0.05", "As 2.31 2.30 0.47 0.54"]}, "spin_on_all_atoms_by_element": {"HSE06": {"As": 0.87, "Ga": 0.13, "O": 0.0}, "DD-PBE0": {"As": 0.85, "Ga": 0.15, "O": 0.0}, "r²SCAN": {"As": 0.87, "Ga": 0.13, "O": 0.0}, "PBEsol": {"As": 0.83, "Ga": 0.17, "O": 0.0}, "PBEsol on the mesh": {"As": 0.82, "Ga": 0.17, "O": 0.0}}, "isotopes": {"¹⁷O": {"I": "5/2", "γ/2π_MHz/T": -5.774, "Q_barn": -0.0256, "natural_abundance_percent": 0.038, "tests_on_radicals": {"with s-like spin": {"all_electron_a_in_HSE06_MHz": -275, "VASP's_error_percent": {"HSE06": 3, "r²SCAN": 15, "PBEsol": 6}}, "with pure p spin": {"all_electron_a_in_HSE06_MHz": -58.8, "VASP's_error_percent": {"HSE06": 5, "r²SCAN": 69, "PBEsol": 19}}, "VASP's_error_in_b_in_HSE06_percent": 2}}, "⁷⁵As": {"I": "3/2", "γ/2π_MHz/T": 7.315, "Q_barn": 0.314, "natural_abundance_percent": 100.0, "tests_on_radicals": {"with s-like spin": {"all_electron_a_in_HSE06_MHz": 1127, "VASP's_error_percent": {"HSE06": 2, "r²SCAN": -3, "PBEsol": 3}}, "with pure p spin": {"all_electron_a_in_HSE06_MHz": -25.0, "VASP's_error_percent": {"HSE06": 43, "r²SCAN": 218, "PBEsol": -30}}, "VASP's_error_in_b_in_HSE06_percent": 1}}, "⁶⁹Ga": {"I": "3/2", "γ/2π_MHz/T": 10.248, "Q_barn": 0.171, "natural_abundance_percent": 60.108, "tests_on_radicals": {"with s-like spin": {"all_electron_a_in_HSE06_MHz": 1783, "VASP's_error_percent": {"HSE06": 1, "r²SCAN": -4, "PBEsol": 1}}, "with pure p spin": {"all_electron_a_in_HSE06_MHz": -310, "VASP's_error_percent": {"HSE06": 6, "r²SCAN": 39, "PBEsol": 2}}, "VASP's_error_in_b_in_HSE06_percent": 3}}}, "about_the_shells": "No symmetry was imposed on the runs. The approximate point group has those of the crystal's operations that keep the nearby atoms within 0.07 Å (0.2 Å in a flexible network, if its bonds match), and the main spins and their couplings within 15%, in HSE06 or on a mesh if one was run. Spins and tensors are averaged over it, since the supercell and its k-point often have less symmetry than the defect. Where they split like nuclei by more than that, the group found is too low. A shell is the nuclei of one element that lie about as far from the defect's middle and whose principal values match within about 5% of the largest, by symmetry or by chance. Its values are their mean, and its place, neighbours and axis are those of one of them. Only the defect's own atoms, those with the most spin and the most strongly coupled are given, and none that lies nearly as close to the defect's image in the next cell. The values are for one frozen structure, whose spin can be gathered on fewer atoms than ESR finds. A real centre that hops or tunnels between like distortions shows their average, and one on another of the host's sites may differ.", "approximate_point_group": "Cs", "shells": [{"nucleus": "¹⁷O", "count": 1, "role": "the defect's own", "place_Å": "-0.88 -0.88 0.88", "from_the_nearest_atom_with_the_most_spin_Å": 4.53, "neighbours": "3 Ga at 2.00 Å", "spin_on_each_atom": {"HSE06": 0.002, "DD-PBE0": 0.002, "r²SCAN": 0.002, "PBEsol": 0.003, "PBEsol on the mesh": 0.002}, "spin_in_its_sphere_in_HSE06": {"p": 0.001}, "isotropic_a_MHz": {"HSE06": 0.09, "DD-PBE0": 0.01, "r²SCAN": -0.13, "PBEsol": -0.06, "PBEsol on the mesh": 0.08}, "core's_part_of_a_in_HSE06_MHz": 0.2, "axial_b_MHz": {"HSE06": -0.25, "DD-PBE0": -0.3, "r²SCAN": -0.29, "PBEsol": -0.36, "PBEsol on the mesh": -0.21}, "principal_values_in_HSE06_MHz": [-0.4, 0.36, 0.31], "axis_of_b_in_HSE06": "0.65 0.65 0.39", "quadrupole_coupling_eQVzz/h_MHz": {"HSE06": 7.66, "DD-PBE0": 7.45, "r²SCAN": 7.41, "PBEsol": 7.26, "PBEsol on the mesh": 7.21}, "η_in_HSE06": 0.03}, {"nucleus": "⁷⁵As", "count": 1, "role": "the one with the most spin in HSE06", "place_Å": "2.31 2.30 0.47", "neighbours": "3 Ga at 2.44 to 2.45 Å", "spin_on_each_atom": {"HSE06": 0.536, "DD-PBE0": 0.437, "r²SCAN": 0.471, "PBEsol": 0.349, "PBEsol on the mesh": 0.341}, "spin_in_its_sphere_in_HSE06": {"s": 0.019, "p": 0.266, "d": -0.001}, "isotropic_a_MHz": {"HSE06": 338, "DD-PBE0": 260, "r²SCAN": 301, "PBEsol": 233, "PBEsol on the mesh": 228}, "axial_b_MHz": {"HSE06": 177, "DD-PBE0": 144, "r²SCAN": 157, "PBEsol": 114, "PBEsol on the mesh": 111}, "principal_values_in_HSE06_MHz": [692, 162, 161], "axis_of_b_in_HSE06": "0.57 0.57 0.60", "quadrupole_coupling_eQVzz/h_MHz": {"HSE06": 106, "DD-PBE0": 70.2, "r²SCAN": 76.8, "PBEsol": 41.7, "PBEsol on the mesh": 41.3}, "η_in_HSE06": 0.14}, {"nucleus": "⁷⁵As", "count": 2, "place_Å": "-0.33 2.17 -2.09", "from_the_nearest_atom_with_the_most_spin_Å": 3.68, "neighbours": "3 Ga at 2.41 to 2.44 Å", "spin_on_each_atom": {"HSE06": 0.047, "DD-PBE0": 0.052, "r²SCAN": 0.05, "PBEsol": 0.052, "PBEsol on the mesh": 0.059}, "spin_in_its_sphere_in_HSE06": {"s": 0.006, "p": 0.022, "d": 0.001}, "isotropic_a_MHz": {"HSE06": 128, "DD-PBE0": 114, "r²SCAN": 132, "PBEsol": 102, "PBEsol on the mesh": 114}, "axial_b_MHz": {"HSE06": 14.6, "DD-PBE0": 16.1, "r²SCAN": 15.8, "PBEsol": 15.5, "PBEsol on the mesh": 16.2}, "principal_values_in_HSE06_MHz": [158, 115, 113], "axis_of_b_in_HSE06": "0.65 -0.28 0.71", "quadrupole_coupling_eQVzz/h_MHz": {"HSE06": -43.1, "DD-PBE0": -38.9, "r²SCAN": -40.8, "PBEsol": -34.8, "PBEsol on the mesh": -35.0}, "η_in_HSE06": 0.26}, {"nucleus": "⁶⁹Ga", "count": 2, "place_Å": "0.97 -1.83 -3.60", "from_the_nearest_atom_with_the_most_spin_Å": 5.95, "neighbours": "4 As at 2.44 to 2.49 Å", "spin_on_each_atom": {"HSE06": 0.02, "DD-PBE0": 0.021, "r²SCAN": 0.021, "PBEsol": 0.02, "PBEsol on the mesh": 0.019}, "spin_in_its_sphere_in_HSE06": {"s": 0.004, "p": 0.014, "d": 0.002}, "isotropic_a_MHz": {"HSE06": 51.0, "DD-PBE0": 46.2, "r²SCAN": 50.2, "PBEsol": 44.4, "PBEsol on the mesh": 46.0}, "axial_b_MHz": {"HSE06": 6.1, "DD-PBE0": 6.41, "r²SCAN": 6.68, "PBEsol": 6.09, "PBEsol on the mesh": 5.53}, "principal_values_in_HSE06_MHz": [63.2, 45.1, 44.7], "axis_of_b_in_HSE06": "0.64 0.56 0.52"}, {"nucleus": "⁷⁵As", "count": 2, "place_Å": "5.11 2.28 3.35", "from_the_nearest_atom_with_the_most_spin_Å": 4.01, "neighbours": "4 Ga at 2.45 to 2.48 Å", "spin_on_each_atom": {"HSE06": 0.043, "DD-PBE0": 0.043, "r²SCAN": 0.044, "PBEsol": 0.04, "PBEsol on the mesh": 0.037}, "spin_in_its_sphere_in_HSE06": {"s": 0.002, "p": 0.025}, "isotropic_a_MHz": {"HSE06": 28.0, "DD-PBE0": 21.7, "r²SCAN": 30.7, "PBEsol": 22.3, "PBEsol on the mesh": 22.3}, "axial_b_MHz": {"HSE06": 17.0, "DD-PBE0": 16.6, "r²SCAN": 17.2, "PBEsol": 15.3, "PBEsol on the mesh": 14.0}, "principal_values_in_HSE06_MHz": [62.0, 11.6, 10.6], "axis_of_b_in_HSE06": "0.65 0.39 0.65", "quadrupole_coupling_eQVzz/h_MHz": {"HSE06": 13.3, "DD-PBE0": 11.7, "r²SCAN": 11.9, "PBEsol": 9.52, "PBEsol on the mesh": 9.3}, "η_in_HSE06": 0.26}, {"nucleus": "⁶⁹Ga", "count": 1, "place_Å": "3.72 3.72 -0.93", "from_the_nearest_atom_with_the_most_spin_Å": 2.44, "neighbours": "4 As at 2.44 to 2.47 Å", "spin_on_each_atom": {"HSE06": 0.011, "DD-PBE0": 0.011, "r²SCAN": 0.008, "PBEsol": 0.012, "PBEsol on the mesh": 0.011}, "spin_in_its_sphere_in_HSE06": {"s": -0.003, "d": 0.008}, "isotropic_a_MHz": {"HSE06": -52.0, "DD-PBE0": -37.8, "r²SCAN": -38.2, "PBEsol": -22.9, "PBEsol on the mesh": -22.0}, "axial_b_MHz": {"HSE06": 2.93, "DD-PBE0": 2.7, "r²SCAN": 2.47, "PBEsol": 2.4, "PBEsol on the mesh": 2.17}, "principal_values_in_HSE06_MHz": [-56.8, -53.2, -46.2], "axis_of_b_in_HSE06": "0.64 0.64 -0.43"}, {"nucleus": "⁷⁵As", "count": 1, "place_Å": "5.13 5.12 0.53", "from_the_nearest_atom_with_the_most_spin_Å": 3.99, "neighbours": "4 Ga at 2.45 to 2.47 Å", "spin_on_each_atom": {"HSE06": 0.041, "DD-PBE0": 0.041, "r²SCAN": 0.042, "PBEsol": 0.04, "PBEsol on the mesh": 0.037}, "spin_in_its_sphere_in_HSE06": {"s": 0.001, "p": 0.024}, "isotropic_a_MHz": {"HSE06": 23.7, "DD-PBE0": 18.2, "r²SCAN": 26.5, "PBEsol": 19.4, "PBEsol on the mesh": 19.8}, "axial_b_MHz": {"HSE06": 16.3, "DD-PBE0": 16.3, "r²SCAN": 16.7, "PBEsol": 15.3, "PBEsol on the mesh": 13.9}, "principal_values_in_HSE06_MHz": [56.4, 7.89, 6.89], "axis_of_b_in_HSE06": "0.64 0.64 0.41", "quadrupole_coupling_eQVzz/h_MHz": {"HSE06": 7.11, "DD-PBE0": 5.65, "r²SCAN": 5.84, "PBEsol": 3.56, "PBEsol on the mesh": 3.98}, "η_in_HSE06": 0.35}, {"nucleus": "⁶⁹Ga", "count": 2, "place_Å": "0.86 3.68 1.89", "from_the_nearest_atom_with_the_most_spin_Å": 2.45, "neighbours": "4 As at 2.45 to 2.48 Å", "spin_on_each_atom": {"HSE06": 0.02, "DD-PBE0": 0.019, "r²SCAN": 0.017, "PBEsol": 0.019, "PBEsol on the mesh": 0.019}, "spin_in_its_sphere_in_HSE06": {"s": -0.002, "p": 0.006, "d": 0.009}, "isotropic_a_MHz": {"HSE06": -34.1, "DD-PBE0": -20.5, "r²SCAN": -22.5, "PBEsol": -6.35, "PBEsol on the mesh": -7.23}, "axial_b_MHz": {"HSE06": 5.49, "DD-PBE0": 4.99, "r²SCAN": 4.9, "PBEsol": 4.33, "PBEsol on the mesh": 4.44}, "principal_values_in_HSE06_MHz": [-41.4, -37.8, -23.1], "axis_of_b_in_HSE06": "-0.59 0.54 0.60"}], "agreement_between_methods": {"about": "Each is against HSE06. The overlap is 1 − Σ|s − s′|/Σ(|s| + |s′|) over all atoms, and is 1 where their spins are the same. The counts and the mean are over the shells above that have a principal value of 5 MHz or more in HSE06, and the mean is of the changes' sizes, in the principal value whose axis lies nearest to that of HSE06's largest.", "DD-PBE0": {"overlap_of_the_atoms'_spins": 0.9, "shells_with_the_same_sign_of_a": "7 of 7", "same_strongest_shell": true, "mean_change_in_the_largest_principal_value_percent": 17}, "r²SCAN": {"overlap_of_the_atoms'_spins": 0.93, "shells_with_the_same_sign_of_a": "7 of 7", "same_strongest_shell": true, "mean_change_in_the_largest_principal_value_percent": 12}, "PBEsol": {"overlap_of_the_atoms'_spins": 0.81, "shells_with_the_same_sign_of_a": "7 of 7", "same_strongest_shell": true, "mean_change_in_the_largest_principal_value_percent": 31}}, "host_crystal": {"space_group": "F-43m", "primitive_cell_Å": ["2.8340 -2.8341 0.0000", "-2.8340 0.0000 -2.8340", "2.8340 2.8341 0.0000"], "supercell_matrix": [[3, 6, 3], [3, 0, 3], [3, 0, -3]], "nearest_image_Å": 17}, "run_times": ["a rough start in PBEsol or PBEsol+U, an HSE06 relaxation, and the couplings in HSE06 and then in the three other methods, and in PBEsol on a mesh, in VASP (215 atoms): 9,438 s on 32 vCPUs (Intel Xeon)."]}